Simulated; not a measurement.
{"formula": "Sc4CoPt2", "space_group": "R-3m", "property": "relaxed structure and formation energy", "method": {"name": "r²SCAN", "program": "dft", "known_error": "On magnetic metals in our tests, it missed measured formation enthalpies by 0.08 eV per atom and volumes by 2% on average. Its competing phases and elements may have used one too. Put on one zero, their energies agreed within 0.13 meV per atom in nine of ten, but about one magnetic run in fifty ended in another state."}, "notes": ["A learned potential took the relaxation's first steps, and DFT finished it. No distortion of lower symmetry was looked for, except any that an order of spins or orbitals brings, so the crystal may be unstable against one.", "The values with spin–orbit coupling rest on a further run, with no atom moved and the spins started along c. All the others leave it out.", "The hull is built from a list of measured and predicted phases of these elements, in the same method. Most of those were relaxed by a learned potential and then loosely by DFT, which in a few left the potential's cell as it was.", "In our tests the cohesive energies of 22 transition metals missed by 0.4 eV per atom on average, and a compound carries its elements' errors in proportion.", "The states at the Fermi level are averaged over about 0.1 eV.", "A label such as Sc1 counts that element's sites, in the structure's order.", "The formation energy is relative to hcp Sc (ferromagnetic in r²SCAN, unlike the real metal; the moments lower that metal by about 40 meV per Sc atom), ferromagnetic fcc Co (lower in r²SCAN than its usual form) and fcc Pt.", "Our list of phases has no other structure of this formula, so none was compared.", "r²SCAN puts the magnetic metals Cr, Fe and Co too low in energy beside many of their compounds, so one that has been made can seem unstable, most of all where that element is among its competing phases. In our tests, the formation energies of CoSb, Co₂P, Zr₂Co, HfCo₂, FeGe, FeSi and Cr₃Si lay about 0.1 to 0.2 eV per atom above measured ones, but those of Pt's alloys with Cr or Fe (CrPt₃, FePt, FePt₃ and Fe₃Pt) lay about as far below.", "r²SCAN can give a metal moments that are too large, or that the real one lacks, and can choose the wrong order."], "values": {"formation_energy_eV_per_atom": -0.912, "energy_above_hull_meV_per_atom": 27, "cohesive_energy_eV_per_atom": 5.51, "band_gap_eV": 0.0, "states_at_fermi_level_per_eV_per_atom": 0.43, "unenhanced_sommerfeld_coefficient_mJ_per_K2_per_mol_of_atoms": 1.01, "density_g_per_cm3": 7.87, "volume_Å3_per_atom": 18.95, "magnetic_order": "antiferromagnetic", "kind_of_order_is_decided_in_this_method": true, "net_moment_μB_per_formula_unit": 0.0, "formation_energy_with_spin_orbit_eV_per_atom": -0.911, "band_gap_with_spin_orbit_eV": 0.0, "states_at_fermi_level_with_spin_orbit_per_eV_per_atom": 0.42, "dimensions_of_bonding": 3, "is_polar": false, "nearest_neighbours_Å": {"Sc–Pt": 2.76, "Sc–Co": 2.78}, "neighbours": {"Sc1": "1 Co at 2.78 Å, 4 Pt (3 at 2.80 and 1 at 2.81 Å) and 6 Sc (3 at 3.20 and 3 at 3.21 Å)", "Sc2": "4 Pt (1 at 2.76 and 3 at 2.77 Å), 3 Co at 2.79 Å and 6 Sc (3 at 3.20 and 3 at 3.23 Å)", "Co": "8 Sc (2 at 2.78 and 6 at 2.79 Å) and 6 Pt at 3.19 Å", "Pt": "8 Sc at 2.76 to 2.81 Å and 3 Co at 3.19 Å"}, "lowest_mixture_of_other_formulas": [{"formula": "Sc2CoPt", "space_group": "Fm-3m", "share_of_atoms": 0.571, "formation_energy_eV_per_atom": -0.857, "structure_is_from": "the Materials Project"}, {"formula": "Sc2Pt", "space_group": "Pnma", "share_of_atoms": 0.429, "formation_energy_eV_per_atom": -1.047, "structure_is_from": "the Materials Project"}], "energy_above_that_mixture_meV_per_atom": 27}, "structure": {"cell": {"a": 4.548, "c": 22.213}, "sites": [["Sc", "6c", 0, 0, 0.125], ["Sc", "6c", 0, 0, 0.3759], ["Co", "3a", 0, 0, 0], ["Pt", "6c", 0, 0, 0.2516]], "relaxed_in": "r²SCAN", "before_relaxation": {"source": "a calculated one from the Alexandria database", "space_group": "R-3m", "cell": {"a": 4.558, "c": 22.213}, "sites": [["Sc", "6c", 0, 0, 0.1246], ["Sc", "6c", 0, 0, 0.3755], ["Co", "3a", 0, 0, 0], ["Pt", "6c", 0, 0, 0.2515]]}}, "notes_on_the_results": {"notes": ["The relaxed crystal is itself among the listed phases, one from Alexandria."]}, "run_times": {"relaxation_and_ground_state": ["The learned potential PET-OMat, first guess at the structure, which DFT may not use (7 atoms): 10 s on 4 vCPUs (AMD EPYC).", "r²SCAN single point, 8 runs: from 3 s (7 atoms, 392 k-points, light settings) to 3.2 min (14 atoms, 432 k-points, spin-polarised) on 4 vCPUs, summing to 5.4 min.", "r²SCAN relaxation (7 atoms, 256 k-points, spin-polarised, 5 steps): 15 s on 4 vCPUs (AMD EPYC 9R45).", "r²SCAN single point with band energies (14 atoms, 432 k-points, bands at 249 k-points, spin-polarised): 5 s on one H100 GPU.", "r²SCAN single point with density of states (14 atoms, 80 k-points, 640-point k-mesh for the density of states, spin-polarised): 19 s on 16 vCPUs (AMD EPYC).", "r²SCAN+SOC single point with density of states (14 atoms, 80 k-points, 640-point k-mesh for the density of states): 28 s on one H100 GPU.", "Together these used 28 vCPU-minutes and 33 s of an H100."]}}